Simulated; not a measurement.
{"material": "LaTe on AlGaSb₂(001)", "family": "metallic compounds on III–V and II–VI semiconductors", "design": {"semiconductor": "AlGaSb2", "face": "(001)", "contact": "LaTe"}, "name": "LaTe on AlGaSb₂(001)", "semiconductor": "AlGaSb2", "semiconductor_face": "(001)", "contact": "LaTe", "contact_structure": "relaxed from COD 4344351", "contact_space_group": "Fm-3m", "spin": "none, so any magnetic order is left out", "terminating_element": null, "segregated_element": null, "method": "Periodic cells of alternating semiconductor and contact, each with two interfaces and its own orientation of the contact, which takes the strain. The learned potential PET-MAD chose each cell's endings and arrangement. Our DFT code then relaxed all but the semiconductor's middle in r²SCAN (PAW, 480 eV). A barrier joins r²SCAN's Fermi level to the bulk's HSE06 band edges through the electrostatic potential in that middle, with spin–orbit coupling in the valence edge. It and the interface energy are means of the cell's two interfaces. The interface energy is against the bulk semiconductor and the strained contact, whose strain energy is the learned potential's, at the chemical potentials given, which are in the middle of any range that is left free, and against the pure element for any added atoms. That with no reservoir has each cell at the potentials that favour it least, of those that the two crystals allow with the difference between the two mixed elements held as given. A relaxation has settled once its forces are under 0.12 eV/Å and the next step promises under 0.03 eV, or once they are under 0.35 eV/Å and two steps have gained under 0.03 eV.", "check_against_measurements": {"summary": "This method failed its comparison with measurements on such contacts. Against 47 published barriers of cleanly laid contacts on III–V crystals, nearly all pure metals and two on an antimony-covered face, it was 0.30 eV off (root mean square), and 0.19 eV too low on average. The difference between two contacts on one crystal was 0.22 eV off, which is worse than the 0.17 eV of predicting none, though the difference between two semiconductors under one metal did beat that. These compounds, the ordered alloys and interface energies are unchecked. So these values are this method's, and aren't known to be a real contact's.", "properties": {}}, "notes": ["every interface is clean and at 0 K; the search lets the outer 3 to 4 Å of each crystal mix, which for a reactive metal can take up most or all of the contact, as that may be only 11 Å thick", "the search is short and can miss the lowest arrangement, and the barriers have no image lowering or band bending", "the k-mesh is shifted to leave out the zone's centre, so states at a band's very edge aren't sampled; a negative barrier means that the Fermi level lies in the band, and its size is rough", "VASP supplied the band edges' small steps from the k-mesh to the true extrema, and the spin–orbit shift", "the two mixed elements' chemical potentials differ as the energies of formation of AlSb and GaSb do, or as nearly as the contact allows", "AlGaSb₂ is an ordered crystal, which stands for the alloy with equal parts", "a parent compound's calculated gap is 0.2 to 0.4 eV too narrow, so this crystal's is probably narrower than the real alloy's"], "caution": "Some of these results are doubtful; see the notes after them.", "electron_barrier_eV": 0.96, "hole_barrier_eV": -0.11, "hse06_band_gap_eV": 0.85, "interface_energy_J_per_m2": -0.05, "interface_energy_with_no_reservoir_J_per_m2": 0.05, "values_are": "means over the cells", "cells_without_a_result": 0, "barrier_standard_error_eV": 0.14, "barrier_standard_error_is": "from the 0.14 eV by which such a contact's cells usually scatter", "chemical_potentials_against_the_elements_eV": {"Al": -0.3, "Ga": -0.23, "Sb": -0.23, "La": -1.84, "Te": -1.84}, "cells": [{"contact_face": "(100)", "contact_strains_percent": [-5.1, -5.1], "area_angstrom2": 38.0, "formula": "Al8Ga6La10Sb16Te10", "electron_barrier_eV": 0.96, "hole_barrier_eV": -0.11, "interface_energy_J_per_m2": -0.05, "rough_electron_barriers_at_the_semiconductors_upper_and_lower_faces_from_the_field_in_its_middle_eV": [1.04, 0.88], "k_mesh": [4, 4, 1], "largest_force_eV_per_angstrom": 0.076, "relaxation_settled": true, "thickest_mixed_layer_angstrom": 0.0, "contact_atoms": 20, "contact_atoms_over_3.6_angstrom_from_the_semiconductors": 16, "structure_from_the_learned_potential": {"lattice_angstrom": [[4.358, 4.358, 0.0], [-4.358, 4.358, 0.0], [-0.013, -4.358, 41.237]], "species": ["Te", "Te", "La", "La", "Sb", "Sb", "Al", "Al", "Sb", "Sb", "Ga", "Ga", "Sb", "Sb", "Al", "Al", "Sb", "Sb", "Ga", "Ga", "Sb", "Sb", "Al", "Al", "Sb", "Sb", "Ga", "Ga", "Sb", "Sb", "Al", "Al", "Sb", "Sb", "La", "La", "Te", "Te", "La", "La", "Te", "Te", "La", "La", "Te", "Te", "La", "La", "Te", "Te"], "cartesian_positions_angstrom": [[2.182, 6.544, -15.726], [-2.176, 6.545, -15.726], [0.002, 4.364, -14.754], [0.003, 8.723, -14.754], [2.18, 4.351, -12.327], [-2.178, 4.35, -12.327], [2.178, 6.531, -10.805], [-2.18, 6.531, -10.806], [-0.001, 6.534, -9.237], [-0.001, 2.176, -9.238], [-0.001, -0.004, -7.714], [-0.001, 4.355, -7.714], [2.179, 4.358, -6.152], [-2.179, 4.358, -6.152], [2.179, 2.179, -4.608], [2.179, 6.537, -4.608], [0.0, 6.537, -3.064], [0.0, 2.179, -3.064], [0.0, 0.0, -1.532], [0.0, 4.358, -1.532], [2.179, 4.358, 0.0], [-2.179, 4.358, 0.0], [2.179, 2.179, 1.544], [2.179, 6.537, 1.544], [0.0, 6.537, 3.088], [0.0, 2.179, 3.088], [0.0, 0.0, 4.62], [0.0, 4.358, 4.62], [2.179, 4.358, 6.152], [-2.179, 4.358, 6.152], [2.177, 2.179, 7.713], [2.177, 6.537, 7.713], [-0.003, 6.537, 9.237], [-0.003, 2.179, 9.237], [0.0, 4.362, 11.66], [0.001, 0.004, 11.66], [-2.178, 2.182, 12.637], [2.18, 2.182, 12.637], [-2.178, 6.536, 15.87], [2.181, 6.535, 15.87], [0.002, 4.357, 15.715], [0.002, 8.715, 15.715], [-0.002, 8.72, 19.074], [-0.002, 4.361, 19.074], [2.178, 6.541, 19.081], [-2.18, 6.541, 19.081], [-2.184, 6.547, 22.287], [2.175, 6.547, 22.287], [-0.003, 4.369, 22.448], [-0.003, 8.727, 22.448]]}, "structure_relaxed_in_r2scan": {"lattice_angstrom": [[4.358, 4.358, 0.0], [-4.358, 4.358, 0.0], [-0.003, -4.361, 41.253]], "species": ["Te", "Te", "La", "La", "Sb", "Sb", "Al", "Al", "Sb", "Sb", "Ga", "Ga", "Sb", "Sb", "Al", "Al", "Sb", "Sb", "Ga", "Ga", "Sb", "Sb", "Al", "Al", "Sb", "Sb", "Ga", "Ga", "Sb", "Sb", "Al", "Al", "Sb", "Sb", "La", "La", "Te", "Te", "La", "La", "Te", "Te", "La", "La", "Te", "Te", "La", "La", "Te", "Te"], "cartesian_positions_angstrom": [[2.181, 6.545, -15.713], [-2.177, 6.545, -15.713], [0.002, 4.366, -14.651], [0.002, 8.725, -14.651], [2.178, 4.348, -12.295], [-2.18, 4.348, -12.295], [2.179, 6.527, -10.789], [-2.179, 6.527, -10.789], [-0.0, 6.532, -9.216], [-0.0, 2.174, -9.216], [-0.0, -0.004, -7.696], [-0.0, 4.354, -7.696], [2.179, 4.358, -6.152], [-2.179, 4.358, -6.152], [2.179, 2.179, -4.608], [2.179, 6.537, -4.608], [0.0, 6.537, -3.064], [0.0, 2.179, -3.064], [0.0, 0.0, -1.532], [0.0, 4.358, -1.532], [2.179, 4.358, 0.0], [-2.179, 4.358, 0.0], [2.179, 2.179, 1.544], [2.179, 6.537, 1.544], [0.0, 6.537, 3.088], [0.0, 2.179, 3.088], [0.0, 0.0, 4.62], [0.0, 4.358, 4.62], [2.179, 4.358, 6.152], [-2.179, 4.358, 6.152], [2.178, 2.179, 7.72], [2.178, 6.538, 7.72], [-0.0, 6.538, 9.226], [-0.0, 2.18, 9.226], [0.003, 4.36, 11.577], [0.003, 0.002, 11.577], [-2.177, 2.181, 12.638], [2.182, 2.181, 12.638], [-2.175, 6.538, 15.935], [2.183, 6.538, 15.935], [0.004, 4.359, 15.662], [0.004, 8.717, 15.662], [0.002, 8.719, 19.087], [0.002, 4.361, 19.087], [2.18, 6.54, 19.083], [-2.178, 6.54, 19.083], [-2.177, 6.542, 22.233], [2.181, 6.542, 22.233], [0.002, 4.363, 22.508], [0.002, 8.721, 22.508]]}}], "notes_on_the_results": {"notes": ["in cell 1 the two interfaces together are rich in the semiconductor's anions, as the search could choose among a face's endings and add atoms; a real contact with fewer to draw on could have another barrier", "at hole barriers under −0.03 eV the Fermi level is inside r²SCAN's own valence band, whose holes may hold the barrier up", "a negative interface energy may mean that the two crystals gain by reacting, or may come from where a free chemical potential was put in its range. The barrier is that of the arrangements found, and another search could give a different one", "the search could add or remove atoms at the chemical potentials given, as if from a reservoir, and the interface energy includes what that gained; had the two crystals been their only source, with pure elements left over or the alloy's proportions shifted, the same cells would give 0.05 J/m², or less if those elements reacted in turn", "along (001) this ordered alloy is a stack of pure planes, and the search tried only three of each face's four endings, so which parent compound's layer meets the contact, and a surplus of up to a plane, may come from that limit or from only a slight preference"]}, "run_times": ["structure search with the learned potential PET-MAD (50 atoms): 351 s on 16 vCPUs (AMD EPYC).", "r²SCAN relaxation in our DFT code (50 atoms): 52 s on 16 vCPUs (Intel Xeon).", "r²SCAN single point in our DFT code (50 atoms): 177 s on 16 vCPUs (AMD EPYC)."]}